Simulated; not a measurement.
{"formula": "ZnGeP2", "space_group": "I-42d", "property": "the optical frequencies, with the atoms that move in each", "method": {"name": "lattice dynamics at Γ, starting from the crystal as relaxed in r²SCAN+D3", "program": "our DFT code", "run_in": "r²SCAN+D3", "as_run": ["Our DFT code calculated the vibrations at Γ by perturbation theory in r²SCAN+D3, for the relaxed crystal."], "in_general": "The harmonic frequencies at the zone centre of the primitive cell are calculated in the ground state's own method and magnetic order, for a metal or an insulator. They leave out the longitudinal shift, anharmonicity and the rest of the zone, so they can't show that a crystal is stable. Against 15 or more crystals' measurements, r²SCAN's and HSE06's highest frequency was typically 2 or 3% off, more if soft. Our DFT code gives the force constants, or VASP the forces on displaced atoms, from which our own scripts take them. The scripts impose the crystal's symmetry and the acoustic sum rule, and find the modes."}, "notes": ["Our DFT code calculated the vibrations at Γ by perturbation theory in r²SCAN+D3, for the relaxed crystal."], "values": {"lowest_optical_vibration_at_Γ_in_cm⁻¹": 101, "highest_vibration_at_Γ_without_the_longitudinal_shift_in_cm⁻¹": 402}, "structure": {"cell": {"a": 5.419, "c": 10.676}, "sites": [["Zn", "4a", 0, 0, 0], ["Ge", "4b", 0, 0, 0.5], ["P", "8d", 0.2538, 0.25, 0.125]], "relaxed_in": "r²SCAN+D3", "starting_structure": "a measured one from the Crystallography Open Database"}, "notes_on_the_results": {"notes": ["Optical vibrations at Γ in cm⁻¹, each with the element that has the largest share of its kinetic energy: 101 (×2, 61% Zn), 125 (49% Zn), 127 (65% Zn), 146 (×2, 53% Ge), 208 (×2, 53% Zn), 248 (66% Ge), 328 (100% P), 332 (100% P), 336 (×2, 80% P), 346 (74% P), 370 (×2, 72% P), 371 (100% P), 384 (×2, 75% P), 392 (86% P), 402 (82% P). In a polar crystal these are the transverse frequencies.", "Each element's frequency in cm⁻¹, if one of its atoms moved in every primitive cell, all in step, with the other atoms held, as a root mean square over sites and directions: Zn 180, Ge 226 and P 332. The root mean square of all the frequencies at Γ, with the three acoustic ones as zero, is 276 cm⁻¹."]}, "run_times": {"this_calculation": ["Our DFT code, r²SCAN+D3 DFPT Γ-point phonons with their ground state (8 atoms, 5×5×5 k-mesh): 56 s on 16 vCPUs (Intel Xeon)."]}}